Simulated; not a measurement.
{"formula": "KCa2Fe4As4F2", "space_group": "I4/mmm", "property": "relaxed structure and formation energy", "method": {"name": "r²SCAN", "program": "dft", "known_error": "On magnetic metals in our tests, it missed measured formation enthalpies by 0.08 eV per atom and volumes by 2% on average. Its competing phases and elements may have used one too. Put on one zero, their energies agreed within 0.13 meV per atom in nine of ten, but about one magnetic run in fifty ended in another state."}, "notes": ["The hull is built from a list of measured and predicted phases of these elements, in the same method. Most of those were relaxed by a learned potential and then loosely by DFT, which in a few left the potential's cell as it was.", "In our tests the cohesive energies of 22 transition metals missed by 0.4 eV per atom on average, and a compound carries its elements' errors in proportion.", "The states at the Fermi level are averaged over about 0.1 eV.", "A label such as As1 counts that element's sites, in the structure's order.", "Our list of phases has no other structure of this formula, so none was compared.", "In square sheets of Fe in tetrahedra, r²SCAN gives moments that are too large, and often a gap. Real crystals with such sheets are mostly metals, with smaller moments or, as in FeSe and LiFeAs, no magnetic order.", "r²SCAN can give a metal moments that are too large, or that the real one lacks, and can choose the wrong order."], "caution": "Some of these results are doubtful; see the notes after them.", "values": {"formation_energy_eV_per_atom": -1.371, "energy_above_hull_meV_per_atom": 18, "cohesive_energy_eV_per_atom": 4.21, "band_gap_eV": 0.0, "states_at_fermi_level_per_eV_per_atom": 0.41, "unenhanced_sommerfeld_coefficient_mJ_per_K2_per_mol_of_atoms": 0.96, "density_g_per_cm3": 4.73, "volume_Å3_per_atom": 18.38, "magnetic_order": "antiferromagnetic", "kind_of_order_is_decided_in_this_method": true, "net_moment_μB_per_formula_unit": 0.0, "dimensions_of_bonding": 3, "is_polar": false, "nearest_neighbours_Å": {"Ca–F": 2.34, "Fe–As": 2.42, "K–As": 3.46}, "neighbours": {"K": "8 As at 3.46 Å [KAs₈ cube]", "Ca": "4 F at 2.34 Å and 4 As at 3.17 Å [CaF₄As₄ square antiprism]", "Fe": "4 As (2 at 2.42 and 2 at 2.45 Å) and 4 Fe at 2.76 Å [FeAs₄ tetrahedron]", "As1": "4 Fe at 2.45 Å and 4 Ca at 3.17 Å", "As2": "4 Fe at 2.42 Å and 4 K at 3.46 Å", "F": "4 Ca at 2.34 Å"}, "shortest_distances_of_other_pairs_Å": {"Ca–Fe": 3.61, "Ca–Ca": 3.78, "K–K": 3.9}, "lowest_mixture_of_other_formulas": [{"formula": "CaFeAsF", "space_group": "P4/nmm", "share_of_atoms": 0.615, "formation_energy_eV_per_atom": -2.008, "structure_is_from": "the Materials Project"}, {"formula": "KFe2As2", "space_group": "I4/mmm", "share_of_atoms": 0.385, "formation_energy_eV_per_atom": -0.397, "structure_is_from": "the Materials Project"}], "energy_above_that_mixture_meV_per_atom": 18}, "measured": ["Measured: band gap 0 eV (12442 type, a metal, no gap)."], "structure": {"cell": {"a": 3.905, "c": 31.34}, "sites": [["K", "2a", 0, 0, 0], ["Ca", "4e", 0, 0, 0.2912], ["Fe", "8g", 0, 0.5, 0.1119], ["As", "4e", 0, 0, 0.1591], ["As", "4e", 0, 0, 0.4336], ["F", "4d", 0, 0.5, 0.25]], "relaxed_in": "r²SCAN", "before_relaxation": {"source": "a calculated one from the Open Quantum Materials Database", "space_group": "I4/mmm", "cell": {"a": 3.823, "c": 30.396}, "sites": [["K", "2a", 0, 0, 0], ["Ca", "4e", 0, 0, 0.294], ["Fe", "8g", 0, 0.5, 0.111], ["As", "4e", 0, 0, 0.1548], ["As", "4e", 0, 0, 0.4325], ["F", "4d", 0, 0.5, 0.25]]}}, "notes_on_the_results": {"notes": ["DFT reaches this structure both by itself and after a learned potential has taken the relaxation's first steps. No distortion of lower symmetry was looked for, except any that an order of spins or orbitals brings, so the crystal may be unstable against one.", "Through its 4 As and 4 F, Ca shares faces with 4 Ca, edges with 4 Ca and 4 Fe, and corners with 4 Ca and 8 Fe. Through its 4 As, Fe shares edges with 2 Ca and 4 Fe, and corners with 4 Ca and 4 Fe (Fe–As–Fe 106 to 108°). That count leaves out K.", "The formation energy is relative to bcc K, fcc Ca, ferromagnetic bcc Fe, black As (not its usual form) and F₂ molecules.", "In its magnetic order, a distortion strains the crystal by up to 1.5%, which is averaged out in the structure that is given."]}, "run_times": {"relaxation_and_ground_state": ["r²SCAN single point, 2 runs (13 atoms, spin-polarised): 38 s (49 k-points) and 2.0 min (256 k-points, light settings) on 4 vCPUs (AMD EPYC).", "r²SCAN single point (26 atoms, 128 k-points, spin-polarised, light settings): 66 s on 16 vCPUs (AMD EPYC).", "r²SCAN relaxation, 13 runs: from 8 s (13 atoms, 200 k-points, 2 steps) to 2.9 min (26 atoms, 196 k-points, spin-polarised, 6 steps) on 16 vCPUs, summing to 9.2 min.", "r²SCAN single point, 13 runs (13 atoms): from 15 s (200 k-points, light settings) to 44 s (200 k-points, spin-polarised, light settings) on 4 vCPUs (AMD EPYC), summing to 6.8 min.", "r²SCAN single point, 38 runs (spin-polarised): from 12 s (13 atoms, 200 k-points, light settings) to 5.5 min (26 atoms, 128 k-points, light settings) on 16 vCPUs, summing to 24 min.", "r²SCAN single point with band energies (26 atoms, 196 k-points, bands at 96 k-points, spin-polarised): 7.6 min on 16 vCPUs (AMD EPYC).", "Together these used 12 vCPU-hours."]}}